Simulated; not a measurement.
{"formula": "Mg2SnSiAs4", "space_group": "I-4", "property": "large polarons", "method": {"name": "r²SCAN+rVV10, by Fröhlich's model and Feynman's solution of it, from the band masses, the Born charges and the vibrations at Γ, with the response to a field in r²SCAN", "program": "dft", "known_error": "In our tests on six simple semiconductors and halides, the electrons' coupling lay within 20% of the value that follows from measurements in five (listed by Devreese, arXiv:cond-mat/0004497) and was half of it in CuCl (whose measured phonon we took from memory), and holes, edges of d or f bands and compounds of Pb, Bi or Po weren't tested."}, "notes": ["Spin–orbit coupling is left out. Where an edge is made of the levels of Sn or As, other than s levels, it can change that carrier's mass severalfold, and the other values change with the mass.", "Masses are in electron masses, at the polar phonons' energy from each band edge, and α is the Fröhlich coupling. The model leaves out short-range forces, which can trap a carrier whatever its α.", "Here k is in the reciprocal vectors of the cell that is given.", "The remaining notes are on the crystal's structure and ground state.", "The gap in r²SCAN+rVV10 is typically 20 to 30% too narrow, by our tests."], "structure": {"cell": {"a": 5.98, "c": 11.289}, "sites": [["Mg", "2a", 0, 0, 0], ["Mg", "2c", 0, 0.5, 0.25], ["Sn", "2b", 0, 0, 0.5], ["Si", "2d", 0, 0.5, 0.75], ["As", "8g", 0.2298, 0.268, 0.8665]], "relaxed_in": "r²SCAN+rVV10", "starting_structure": "a calculated one from the Open Quantum Materials Database"}, "values": {"electron_frohlich_coupling": 0.172, "electron_polaron_binding_meV": 6.2, "electron_polaron_mass_m_e": null, "hole_frohlich_coupling": 0.33, "hole_polaron_binding_meV": 12, "hole_polaron_mass_m_e": 0.59, "mean_longitudinal_polar_phonon_meV": 36}, "ground_state": {"method": "r²SCAN+rVV10", "program": "dft", "energy_above_hull_meV_per_atom": 3, "magnetic_order": "none"}, "notes_on_the_results": {"notes": ["ε∞ is 9.18 and ε₀ is 11.5, and 1/ε∞ − 1/ε₀, as a mean over directions, is 0.0219. The longitudinal polar modes that screen most lie between 27 and 49 meV.", "Electrons, at Γ: the conductivity mass is 0.16, and α uses ⟨√m⟩² = 0.16. Summed over the polar modes, α is 0.17, and with a mean phonon of 36 meV the length √(ħ/2mω) is 25.9 Å. The polaron is bound by 6.2 meV, and its mass is 0.17. Another valley at the zone-boundary point k = (0, 0, 1), 0.06 eV further from the gap, is left out. By another interpolation of the bands, summed over the whole zone with any other valleys, the conductivity mass is about 0.17 instead, so the polaron's mass counts as no value.", "Holes, at Γ: the conductivity mass is 0.56, and α uses ⟨√m⟩² = 0.57. Summed over the polar modes, α is 0.33, and with a mean phonon of 36 meV the length √(ħ/2mω) is 13.5 Å. The polaron is bound by 12.1 meV, and its mass is 0.59. By direction and band, the masses run from about 0.14 to 1.2 or more, so one mass stands for them only roughly.", "Each band within 0.12 eV of an edge is calculated out to 0.4 Å⁻¹ from it, and interpolated smoothly between the calculated directions. The conductivity mass is from the carriers' mean squared speed in those bands, by Boltzmann's weights. Their kT is set to two fifths of the phonons' energy, so that a parabolic band's current would be carried at that energy.", "For the coupling and the range of masses, a band is taken as a parabola in each direction, which understates α and the polaron's mass where it flattens further out. Where it doesn't reach the phonons' energy, the parabola is fitted where it comes nearest to that, and is rough. In the coupling, a split-off band counts by its Boltzmann factor at 300 K, or is left out if it's over 0.04 eV away and flat in some direction. A polaron's mass is the conductivity mass times the factor that Feynman's whole solution gives for the ellipsoid that best fits its band."]}, "run_times": {"this_property": ["r²SCAN+rVV10 finite-difference Γ-point phonons with their ground state (8 atoms, 75 k-points): 7.8 min on 16 vCPUs (Intel Xeon).", "r²SCAN DFPT permittivity and Born charges with their ground state (8 atoms, 75 k-points, 672-point k-mesh for the field's response in a reduced basis): 8.7 min on 16 vCPUs (AMD EPYC).", "r²SCAN+rVV10 single point with band energies, 7 runs (8 atoms, 4×4×4 k-mesh): from 18 s (bands at 18 k-points) to 67 s (bands at 169 k-points) on 4 vCPUs, summing to 4.0 min.", "Together these used 4.7 vCPU-hours."]}}